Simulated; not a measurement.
{"material": "amorphous SiO₂/largely crystalline HfO₂ with an oxide layer of 50% Ca and 50% Sm", "family": "dipole layers between amorphous silica and largely crystalline hafnia", "design": {"dopant": "Sm", "codopant": "Ca", "share": 50}, "added_cations_1e14_per_cm2": {"Ca": 3.63, "Sm": 3.63}, "method": "Learned potentials made this structure. NEP89 quenched the two films, and PET-MAD relaxed them, and then, with every mass set to 25 u, melted the middle of the stack at 5000 K, held it at 3200 K for 4.5 ps, cooled it to 1400 K in 9 ps and then to 100 K, and relaxed it. r²SCAN in our DFT code at 500 eV (PAW, Γ point, dipole correction) then relaxed it for up to 12 steps, towards 0.12 eV/Å. Atoms tagged 0 stayed where the potentials put them, and those tagged 2 moved as one body. The undoped stacks' and crystalline oxides' values were calculated beforehand in our DFT code, with the same PAW files. A threshold shift is the vacuum step of a blank, which is the same stack with a layer of HfO₂, less this stack's. The learned potential is poor for open 4f shells, so it melted Y in place of Sm, and only the DFT relaxation tells the two apart. There Sm is trivalent, with its 4f electrons held in the core, so their levels are left out of the gap.", "check_against_measurements": "This method missed its check: for six elements, differences between mean shifts were 0.32 V off, where 0.25 was allowed and predicting no change gives 0.44. That supports a large change's direction, and not its size. The other quantities are unchecked. No measured shift was compared for Ca. No measured shift was compared for Sm.", "limits": "There is no silicon channel, gate metal or fixed charge, and the layer was put at the interface by hand. The potentials have no explicit long-range electrostatics. PET-MAD's energies favour large dipoles more than r²SCAN's do, so it probably exaggerates differences between layers. The slab's free faces can set its gap. The melt's height is fixed by an assumed volume for each oxide, which the added thickness mostly repeats.", "note": "This is one small glass. Its step scatters from glass to glass by 0.6 to 1.2 V, depending on the layer, so only the mean of many is a prediction. A state's shares are as our DFT code divides it among the atoms, and another division would give other shares.", "caution": "Some of these results are doubtful; see the notes after them.", "zero_of_the_shifts": "The blank only adds HfO₂ to HfO₂, which should shift nothing, yet its vacuum step lies 0.26 ± 0.05 V from that of the stack with no layer, for an unknown cause. So the zero of these shifts is unsure by about that much, and those from the blank were mostly more negative than the measured ones.", "threshold_shift_of_all_cells_V": {"mean": -0.645, "standard_error": 0.078, "cells": 128, "mean_from_the_stack_with_no_layer": -0.38}, "r2SCAN": {"vacuum_step_hafnia_less_silica_eV": -0.161, "slab_gap_eV": 4.017, "highest_filled_state_shares": {"O": 0.94, "Si": 0.0, "Hf": 0.05, "Sm": 0.0, "Ca": 0.0}, "lowest_empty_state_shares": {"O": 0.68, "Si": 0.19, "Hf": 0.03, "Sm": 0.04, "Ca": 0.07}, "threshold_shift_V": -1.615, "largest_force_left_eV_per_angstrom": 0.086, "dopants": {"Ca": {"effective_coordination_number": 5.39, "oxygen_bond_angstrom": 2.397, "share_of_its_oxygens_on_Si": 0.62, "share_of_its_oxygens_on_Hf": 0.62}, "Sm": {"effective_coordination_number": 5.53, "oxygen_bond_angstrom": 2.346, "share_of_its_oxygens_on_Si": 0.5, "share_of_its_oxygens_on_Hf": 0.8}}, "Si_O_Si_bridges": 38, "oxygens_on_one_Si": 20, "O_O_bonds": 0}, "structure_from_the_learned_potentials": {"cell_angstrom": [10.5, 10.5, 29.0], "elements": "O O Si O Si Si Si O O O O Si O O O O O O O Si O Si O Si O Si Si O O Si O Si O O O O O Si O O Si O Si Si O O Si O O O O Si Si O O O Si O Si O O O O O O O O Si O Si Si O O O O O Hf O O Hf Hf Hf O O Hf O O O O O Hf O O Hf Hf Hf Hf O O O O O Hf O Hf O O O Hf O O O O O O O Hf Hf Hf Hf Hf O Hf Hf O O O O O O Hf O O Hf O O O Hf O O Hf O O O Sm Ca O O Ca O O Ca O Ca O O Sm O O Sm O Sm", "tags": "101011100100100101101010100100100100001110111010000001001110011101100010112121111111211222211212121111211221211222221111112121111111211112211111111111111111111111", "positions_angstrom": [[6.186, 0.854, 10.953], [4.858, 1.587, 7.546], [4.881, 6.656, 9.434], [4.294, 5.002, 6.624], [0.54, 4.434, 11.441], [4.576, 1.184, 11.058], [9.039, 2.319, 16.743], [9.667, 4.363, 6.028], [8.791, 8.791, 8.172], [3.637, 1.028, 9.756], [9.619, 6.216, 7.692], [8.195, 3.984, 6.649], [4.071, 5.456, 10.194], [8.882, 0.385, 5.077], [7.023, 5.058, 6.293], [10.052, 4.288, 10.145], [2.601, 3.229, 5.812], [2.01, 3.869, 10.974], [7.792, 2.872, 10.637], [2.325, 1.642, 5.913], [5.255, 7.805, 14.416], [7.65, 1.052, 5.923], [2.583, 8.155, 12.461], [9.894, 7.629, 8.428], [3.826, 0.234, 12.143], [5.708, 5.776, 6.881], [1.197, 8.036, 6.152], [10.069, 7.511, 13.729], [0.794, 8.129, 7.75], [0.125, 5.529, 6.598], [5.881, 7.423, 10.495], [8.999, 10.402, 8.177], [2.305, 1.253, 7.516], [9.632, 2.048, 15.266], [0.942, 1.291, 5.17], [7.701, 0.554, 7.475], [5.988, 5.991, 8.468], [3.509, 1.893, 8.423], [8.467, 0.972, 12.346], [8.5, 7.92, 11.461], [3.561, 4.237, 11.178], [0.524, 9.231, 5.3], [2.607, 9.759, 12.815], [6.81, 7.301, 14.247], [7.632, 9.755, 19.434], [8.339, 3.732, 8.246], [1.731, 6.491, 16.171], [3.242, 3.494, 8.432], [4.696, 9.592, 6.989], [5.389, 7.23, 6.219], [7.774, 2.646, 5.87], [4.857, 0.524, 6.288], [4.173, 8.086, 6.897], [7.682, 5.412, 10.556], [3.883, 7.493, 8.39], [3.593, 0.827, 5.304], [8.48, 4.133, 9.82], [1.068, 10.099, 12.296], [7.29, 6.932, 11.234], [1.544, 5.079, 7.258], [6.196, 0.616, 5.389], [10.429, 3.575, 12.664], [4.542, 2.861, 11.181], [10.41, 7.533, 9.94], [0.556, 6.672, 5.531], [8.776, 0.494, 9.727], [4.612, 5.157, 15.224], [10.387, 0.167, 5.657], [2.803, 8.039, 6.036], [2.924, 4.26, 7.028], [7.835, 1.21, 10.884], [10.269, 0.291, 7.267], [4.981, 2.679, 20.691], [8.537, 1.011, 21.029], [6.041, 4.497, 22.099], [8.23, 3.71, 16.634], [1.766, 6.243, 23.076], [4.899, 6.271, 20.576], [7.149, 2.897, 19.473], [1.423, 6.133, 19.384], [0.134, 7.922, 11.87], [1.598, 0.581, 16.011], [0.058, 10.124, 14.944], [8.426, 7.978, 21.144], [9.451, 0.994, 22.854], [8.193, 0.946, 17.174], [2.896, 9.95, 17.11], [6.039, 0.996, 22.106], [8.237, 2.744, 23.201], [3.096, 7.995, 23.037], [6.929, 6.249, 21.481], [0.48, 0.085, 17.594], [0.231, 7.072, 16.233], [1.766, 9.74, 23.08], [3.944, 8.043, 21.206], [6.93, 2.746, 21.481], [1.717, 2.613, 19.139], [8.235, 6.239, 23.196], [7.186, 6.583, 19.395], [10.062, 6.471, 18.918], [5.011, 2.807, 16.464], [2.519, 9.729, 21.198], [9.453, 4.495, 22.841], [3.95, 4.731, 12.646], [5.344, 2.868, 18.514], [3.092, 0.993, 23.027], [0.014, 2.737, 22.138], [6.753, 6.486, 12.741], [6.929, 9.747, 21.484], [8.398, 4.582, 21.136], [2.487, 6.141, 21.187], [8.235, 9.741, 23.207], [0.014, 6.242, 22.14], [0.013, 9.74, 22.149], [6.039, 7.996, 22.108], [0.726, 4.49, 23.914], [4.026, 4.434, 21.231], [4.016, 0.93, 21.213], [6.632, 10.057, 17.562], [8.743, 7.925, 19.071], [6.348, 4.275, 15.759], [8.406, 8.638, 17.173], [9.451, 7.995, 22.85], [4.256, 9.105, 15.836], [3.094, 4.496, 23.026], [2.774, 7.958, 19.354], [0.701, 1.071, 19.955], [2.563, 2.793, 21.209], [7.747, 8.618, 14.406], [2.868, 7.521, 15.67], [9.537, 8.526, 15.421], [4.987, 9.687, 20.645], [0.726, 0.995, 23.923], [9.459, 0.559, 19.119], [2.256, 5.866, 17.565], [7.366, 6.082, 15.166], [10.35, 9.179, 19.449], [1.765, 2.742, 23.074], [0.725, 7.989, 23.921], [5.597, 0.893, 18.429], [1.872, 9.884, 19.057], [3.695, 4.158, 19.135], [3.126, 1.024, 19.355], [2.078, 2.356, 17.127], [0.048, 1.44, 13.34], [10.051, 5.288, 14.275], [0.836, 4.304, 19.622], [6.095, 4.71, 17.782], [6.328, 4.099, 12.304], [0.682, 5.946, 12.009], [5.348, 8.383, 17.435], [7.256, 0.952, 14.382], [9.922, 2.464, 18.138], [8.704, 4.477, 18.894], [1.892, 1.948, 14.475], [5.795, 10.375, 15.709], [5.017, 6.391, 18.356], [1.755, 5.321, 14.997], [6.738, 3.118, 14.139], [3.104, 3.474, 15.539], [2.906, 9.964, 14.427], [3.53, 6.518, 13.774]]}, "structure_after_r2SCAN": {"cell_angstrom": [10.5, 10.5, 29.0], "elements": "O O Si O Si Si Si O O O O Si O O O O O O O Si O Si O Si O Si Si O O Si O Si O O O O O Si O O Si O Si Si O O Si O O O O Si Si O O O Si O Si O O O O O O O O Si O Si Si O O O O O Hf O O Hf Hf Hf O O Hf O O O O O Hf O O Hf Hf Hf Hf O O O O O Hf O Hf O O O Hf O O O O O O O Hf Hf Hf Hf Hf O Hf Hf O O O O O O Hf O O Hf O O O Hf O O Hf O O O Sm Ca O O Ca O O Ca O Ca O O Sm O O Sm O Sm", "tags": "101011100100100101101010100100100100001110111010000001001110011101100010112121111111211222211212121111211221211222221111112121111111211112211111111111111111111111", "positions_angstrom": [[6.161, 0.874, 10.822], [4.858, 1.587, 7.546], [4.873, 6.655, 9.442], [4.294, 5.002, 6.624], [0.565, 4.579, 11.443], [4.567, 1.201, 11.009], [9.01, 2.406, 16.568], [9.667, 4.363, 6.028], [8.791, 8.791, 8.172], [3.595, 1.014, 9.738], [9.619, 6.216, 7.692], [8.195, 3.984, 6.649], [4.087, 5.471, 10.286], [8.882, 0.385, 5.077], [7.023, 5.058, 6.293], [10.067, 4.388, 10.141], [2.601, 3.229, 5.812], [1.976, 3.806, 11.011], [7.807, 2.906, 10.606], [2.325, 1.642, 5.913], [5.116, 7.86, 14.274], [7.65, 1.052, 5.923], [2.499, 8.261, 12.251], [9.894, 7.629, 8.428], [3.827, 0.278, 12.11], [5.708, 5.776, 6.881], [1.197, 8.036, 6.152], [9.999, 7.42, 13.605], [0.794, 8.129, 7.75], [0.125, 5.529, 6.598], [5.87, 7.476, 10.439], [8.999, 10.402, 8.177], [2.305, 1.253, 7.516], [9.98, 2.178, 15.296], [0.942, 1.291, 5.17], [7.701, 0.554, 7.475], [5.988, 5.991, 8.468], [3.509, 1.893, 8.423], [8.353, 1.0, 12.305], [8.475, 7.98, 11.386], [3.526, 4.206, 11.22], [0.524, 9.231, 5.3], [2.534, 9.844, 12.677], [6.673, 7.371, 14.132], [7.51, 9.845, 19.218], [8.339, 3.732, 8.246], [1.564, 6.529, 16.086], [3.242, 3.494, 8.432], [4.696, 9.592, 6.989], [5.389, 7.23, 6.219], [7.774, 2.646, 5.87], [4.857, 0.524, 6.288], [4.173, 8.086, 6.897], [7.672, 5.449, 10.514], [3.883, 7.493, 8.39], [3.593, 0.827, 5.304], [8.501, 4.181, 9.812], [1.02, 10.192, 12.118], [7.282, 6.986, 11.184], [1.544, 5.079, 7.258], [6.196, 0.616, 5.389], [10.323, 3.845, 12.676], [4.542, 2.873, 11.103], [10.395, 7.511, 9.926], [0.556, 6.672, 5.531], [8.79, 0.529, 9.706], [4.552, 5.349, 15.371], [10.387, 0.167, 5.657], [2.803, 8.039, 6.036], [2.924, 4.26, 7.028], [7.797, 1.239, 10.826], [10.269, 0.291, 7.267], [4.847, 2.736, 20.517], [8.388, 1.044, 20.871], [5.893, 4.552, 21.916], [8.361, 3.89, 16.306], [1.618, 6.299, 22.893], [4.745, 6.313, 20.361], [7.044, 2.844, 19.31], [1.192, 6.25, 19.278], [0.183, 7.954, 11.833], [1.377, 0.679, 15.86], [-0.127, 10.16, 14.737], [8.276, 8.068, 20.958], [9.303, 1.05, 22.671], [7.967, 1.121, 16.687], [2.691, 10.028, 16.949], [5.891, 1.052, 21.924], [8.089, 2.8, 23.018], [2.948, 8.05, 22.855], [6.781, 6.304, 21.298], [0.284, 0.172, 17.449], [0.066, 7.12, 16.148], [1.618, 9.796, 22.897], [3.812, 8.088, 21.024], [6.782, 2.801, 21.299], [1.596, 2.67, 18.995], [8.087, 6.294, 23.014], [7.057, 6.64, 19.235], [9.834, 6.479, 18.761], [5.0, 2.839, 16.287], [2.388, 9.785, 21.017], [9.305, 4.55, 22.658], [3.896, 4.602, 12.73], [5.243, 2.847, 18.358], [2.944, 1.048, 22.844], [-0.133, 2.792, 21.955], [6.685, 6.514, 12.657], [6.782, 9.802, 21.302], [8.238, 4.626, 20.955], [2.348, 6.213, 21.02], [8.087, 9.796, 23.024], [-0.134, 6.298, 21.958], [-0.135, 9.796, 21.966], [5.891, 8.052, 21.925], [0.578, 4.545, 23.731], [3.884, 4.496, 21.048], [3.877, 0.981, 21.042], [6.522, 10.104, 17.33], [8.569, 7.978, 18.887], [6.286, 4.354, 15.673], [8.276, 8.726, 16.976], [9.303, 8.05, 22.667], [4.075, 9.171, 15.721], [2.946, 4.552, 22.843], [2.606, 8.016, 19.174], [0.577, 1.112, 19.832], [2.435, 2.85, 21.03], [7.618, 8.687, 14.223], [2.717, 7.552, 15.606], [9.397, 8.549, 15.224], [4.848, 9.741, 20.47], [0.578, 1.05, 23.74], [9.35, 0.612, 19.019], [2.086, 5.925, 17.491], [7.287, 6.195, 15.084], [10.232, 9.193, 19.273], [1.617, 2.797, 22.891], [0.577, 8.044, 23.738], [5.471, 0.893, 18.248], [1.733, 9.931, 18.892], [3.614, 4.159, 18.894], [2.998, 1.092, 19.173], [1.914, 2.414, 16.968], [0.003, 1.566, 13.134], [9.703, 5.141, 14.59], [0.782, 4.388, 19.486], [6.134, 4.675, 17.684], [6.326, 4.155, 12.198], [1.012, 6.07, 11.842], [5.212, 8.465, 17.265], [7.087, 0.982, 14.308], [9.691, 2.496, 18.061], [8.421, 4.573, 18.704], [1.926, 1.908, 14.247], [5.591, 10.435, 15.524], [4.697, 6.332, 18.009], [1.58, 5.355, 14.933], [6.72, 3.214, 14.039], [3.032, 3.505, 15.367], [2.737, 9.938, 14.288], [3.311, 6.57, 13.613]]}, "notes_on_the_results": {"known_limit": "Where our DFT code holds a lanthanide's 4f shell in the core, it uses pslibrary's PAW files with an added f projector. That projector was set by agreement with VASP, so a repeat in VASP isn't wholly independent. "}, "run_times": ["melt and quench of 2 cells with the learned potential PET-MAD, 64 runs (162 atoms): 2,143 to 5,808 s each on 4 vCPUs (AMD EPYC, Intel Xeon).", "r²SCAN relaxation in our DFT code, 128 runs (162 atoms): 126 to 911 s each on 16 vCPUs (AMD EPYC, Intel Xeon).", "HSE06 single point in our DFT code, 4 runs (162 atoms): 661 to 1,191 s each on 16 vCPUs (AMD EPYC, Intel Xeon)."]}